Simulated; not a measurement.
{"formula": "ZrNb2B4", "space_group": "Immm", "property": "plasma frequency and Fermi velocity", "method": {"name": "r²SCAN", "program": "The DFT code and BoltzTraP2 26.3.1", "known_error": "In our tests on 28 metals, its plasma frequencies missed the measured ones by 13% in the median and were mostly too high, most of all in the magnets Fe and FeSn, at 1.7 and 2.6 times the measured."}, "notes": ["BoltzTraP2 interpolated the bands from 1163 irreducible k-points. The sums over the Fermi surface are at 300 K, without spin–orbit coupling. The plasma frequency is Drude's, unscreened. All electrons are taken to have one mean free path λ, which isn't calculated. Correlations that make electrons heavier are left out."], "structure": {"cell": {"a": 3.174, "b": 3.385, "c": 14.23}, "sites": [["Zr", "2a", 0, 0, 0], ["Nb", "4j", 0.5, 0, 0.1862], ["B", "4i", 0, 0, 0.4343], ["B", "4j", 0.5, 0, 0.366]], "relaxed_in": "r²SCAN", "starting_structure": "a calculated one, made by putting other elements into a structure from the Materials Project or the Crystallography Open Database and relaxing it with the learned potential PET-OMat"}, "values": {"plasma_frequency_eV": 3.89, "rms_fermi_velocity_1e5_m_per_s": 6.66, "resistivity_times_mean_free_path_1e-16_ohm_m2": 23.2, "lowest_plasma_frequency_eV": 3.69, "highest_plasma_frequency_eV": 4.12, "resistivity_times_mean_free_path_along_best_axis_1e-16_ohm_m2": 20.2, "resistivity_times_mean_free_path_along_worst_axis_1e-16_ohm_m2": 27.4}, "ground_state": {"method": "r²SCAN", "program": "dft", "energy_above_hull_meV_per_atom": 24, "magnetic_order": "none"}, "notes_on_the_results": {"notes": ["The plasma frequency is 4.12 eV along a, 3.87 along b and 3.69 along c, with a root mean square of 3.89. On their own k-mesh, these sums have 0.14 states per eV and atom at the Fermi level.", "The resistivity times λ is 20.2 × 10⁻¹⁶ Ω m² along a, 23.0 along b and 27.4 along c, with a harmonic mean of 23.2."]}, "run_times": {"this_property": ["r²SCAN single point with band energies, 3 runs (7 atoms, 576 k-points): from 9 s (bands at 192 k-points) to 13 s (bands at 320 k-points) on 4 vCPUs (AMD EPYC), summing to 34 s.", "r²SCAN single point with band energies, 2 runs (7 atoms, 576 k-points): 7 s (bands at 484 k-points) and 9 s (bands at 1,163 k-points) on 16 vCPUs (AMD EPYC).", "BoltzTraP2, band interpolation and Boltzmann transport, 3 runs (7 atoms, 4 bands): from 11 s (192 irreducible k-points) to 19 s (1,163 irreducible k-points) on 4 vCPUs (AMD EPYC), summing to 41 s.", "Together these used 9.3 vCPU-minutes."]}}